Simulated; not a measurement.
{"formula": "ScPd2Al2", "space_group": "C2/m", "property": "plasma frequency and Fermi velocity", "method": {"name": "r²SCAN", "program": "The DFT code and BoltzTraP2 26.3.1", "known_error": "In our tests on 28 metals, its plasma frequencies missed the measured ones by 13% in the median and were mostly too high, most of all in the magnets Fe and FeSn, at 1.7 and 2.6 times the measured."}, "notes": ["BoltzTraP2 interpolated the bands from 713 irreducible k-points. The sums over the Fermi surface are at 300 K, without spin–orbit coupling. The plasma frequency is Drude's, unscreened. All electrons are taken to have one mean free path λ, which isn't calculated. Correlations that make electrons heavier are left out."], "values": {"plasma_frequency_eV": 4.02, "rms_fermi_velocity_1e5_m_per_s": 5.5, "resistivity_times_mean_free_path_1e-16_ohm_m2": 17.3, "lowest_plasma_frequency_eV": 3.37, "highest_plasma_frequency_eV": 5.0, "resistivity_times_mean_free_path_along_best_axis_1e-16_ohm_m2": 11.7, "resistivity_times_mean_free_path_along_worst_axis_1e-16_ohm_m2": 23.9}, "structure": {"cell": {"a": 8.026, "b": 4.566, "c": 4.768, "beta": 105.87}, "sites": [["Sc", "2a", 0, 0, 0], ["Pd", "4i", 0.3769, 0, 0.2132], ["Al", "4i", 0.275, 0, 0.6656]], "relaxed_in": "r²SCAN", "starting_structure": "a calculated one from the Alexandria database"}, "ground_state": {"method": "r²SCAN", "program": "dft", "energy_above_hull_meV_per_atom": 91, "magnetic_order": "none"}, "notes_on_the_results": {"notes": ["The plasma frequency is 5.00 eV normal to the ab plane, 3.49 along a and 3.37 along b, with a root mean square of 4.02. On their own k-mesh, these sums have 0.34 states per eV and atom at the Fermi level.", "The resistivity times λ is 11.7 × 10⁻¹⁶ Ω m² normal to the ab plane, 22.1 along a and 23.9 along b, with a harmonic mean of 17.3."]}, "run_times": {"this_property": ["r²SCAN single point with band energies, 2 runs (5 atoms, 540 k-points): 9 s (bands at 227 k-points) and 12 s (bands at 320 k-points) on 4 vCPUs (AMD EPYC).", "r²SCAN single point with band energies (5 atoms, 540 k-points, bands at 713 k-points): 10 s on 16 vCPUs (AMD EPYC).", "BoltzTraP2, band interpolation and Boltzmann transport, 2 runs (5 atoms, 4 bands): 5 s (227 irreducible k-points) and 6 s (713 irreducible k-points) on 4 vCPUs (Intel Xeon).", "Together these used 4.8 vCPU-minutes."]}}